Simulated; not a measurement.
{"formula": "Sr5Zn2Sn5", "space_group": "C2/m", "property": "Bader charges", "method": {"name": "r²SCAN, with Bader's analysis of the density", "program": "our DFT code", "known_error": "In our tests on over 100 crystals, our DFT code's and VASP's mean charges of an element differed by 0.01 e in the median, and by about 0.3 e at most, in perchlorates, where our DFT code's match a calculation with all the electrons."}, "notes": ["Sites are numbered by element in the order of the structure's list, and are given only where an element's atoms differ by 0.05 e or more.", "A Bader charge is not an oxidation state: in a salt it's usually smaller, and in an alloy it also counts how the atoms share the space.", "Our own script averages the atoms' charges, and gives any maximum of the density on a bond between two like atoms of a non-metal or metalloid to those atoms.", "Electrons between the atoms, as in an electride, count as an atom's unless the density has a maximum there.", "The values leave out spin–orbit coupling."], "values": {"mean_charges_e": {"Sr": 1.37, "Zn": -0.34, "Sn": -1.23}, "charges_of_unlike_sites_e": {"Sn1": -0.75, "Sn2": -1.28, "Sn3": -1.42}, "mean_basin_volumes_Å3": {"Sr": 21.7, "Zn": 23.5, "Sn": 45.3}}, "structure": {"cell": {"a": 17.185, "b": 4.553, "c": 12.935, "beta": 131.01}, "sites": [["Sr", "2a", 0, 0, 0], ["Sr", "4i", 0.1122, 0, 0.4267], ["Sr", "4i", 0.2011, 0, 0.824], ["Zn", "4i", 0.36, 0, 0.7401], ["Sn", "2d", 0, 0.5, 0.5], ["Sn", "4i", 0.2439, 0, 0.313], ["Sn", "4i", 0.4453, 0, 0.1633]], "relaxed_in": "r²SCAN", "starting_structure": "a calculated one from the Alexandria database"}, "ground_state": {"method": "r²SCAN", "program": "our DFT code", "energy_above_hull_meV_per_atom": 107, "magnetic_order": "none"}, "run_times": {"this_property": ["Our DFT code, r²SCAN single point with Bader charges (12 atoms, 300 k-points): 15 s on 16 vCPUs (AMD EPYC)."]}}